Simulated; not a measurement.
{"formula": "RuBi4I2", "space_group": "I4/m", "property": "effective masses", "method": {"name": "r²SCAN+rVV10 without spin–orbit coupling or phonons, as the bare bands' conductivity masses, averaged over each edge's carriers at 300 K", "program": "The DFT code and BoltzTraP2 26.3.1"}, "notes": ["A carrier's mass is the harmonic mean over directions.", "The distance to the next band is the least at one k-point, among the states within 0.1 eV of the edge.", "Spin–orbit coupling on its heavy atoms can change the masses markedly.", "Values are capped at 50 mₑ. A heavier mass is only rough, and the interpolation's noise can make it far too light.", "Coordinates of k are in the reciprocal axes of the conventional cell."], "caution": "Some of these results are doubtful; see the notes after them.", "values": {"electron_mass_mₑ": 0.72, "electron_masses_by_direction_mₑ": {"in the ab plane": 0.77, "along c": 0.65}, "electron_density_of_states_mass_mₑ": 2.3, "effective_density_of_conduction_states_at_300_K_per_cm3": 8.7e+19, "conduction_bottom_at": "near k = (0.17, 0.17, 0)", "distance_to_the_next_conduction_band_eV": 0.0, "hole_mass_mₑ": 3.5, "hole_masses_by_direction_mₑ": {"in the ab plane": "over 50", "along c": 1.2}, "hole_density_of_states_mass_mₑ": 7.5, "effective_density_of_valence_states_at_300_K_per_cm3": 5.2e+20, "valence_top_at": "zone-boundary point k = (1, 0, 0)", "distance_to_the_next_valence_band_eV": 0.16}, "structure": {"cell": {"a": 11.89, "c": 6.785}, "sites": [["Ru", "4e", 0, 0, 0.2098], ["Bi", "8h", 0.0923, 0.177, 0], ["Bi", "8h", 0.3334, 0.4349, 0], ["I", "8h", 0.1066, 0.6446, 0]], "relaxed_in": "r²SCAN+rVV10", "starting_structure": "a calculated one from the Materials Project"}, "ground_state": {"method": "r²SCAN+rVV10", "program": "dft", "energy_above_hull_meV_per_atom": 0, "magnetic_order": "none"}, "notes_on_the_results": {"notes": ["Holes, whose edge lies at the zone-boundary point k = (1, 0, 0): 200 mₑ in the ab plane and 1.17 along c, with a harmonic mean of 3.45. Their density-of-states mass, with all bands and valleys, is 7.50 mₑ. At the edge's own wavevector, the next band lies 0.64 eV lower. Among the states within 0.1 eV of the edge, that vertical distance falls to about 0.16 eV.", "HSE06 puts the conduction bottom at Γ, so the electrons' masses may differ from these.", "With spin–orbit coupling the conduction bottom is at Γ, so the electrons' masses may differ from these.", "The remaining notes are on the crystal's structure and ground state.", "Spin–orbit coupling narrows the gap in r²SCAN+rVV10 little, if at all. In our tests on such compounds of Pb, Bi or Po, that gap was typically 20 to 30% narrower than HSE06's, which may itself be too wide."], "on_the_method": {"known_error": "We have no test on bands as narrow as its holes', whose masses depend strongly on the functional, and whose real carriers often hop as small polarons."}}, "run_times": {"this_property": ["r²SCAN+rVV10 single point with band energies, 6 runs (14 atoms, 45 k-points): from 9 s (bands at 20 k-points) to 45 s (bands at 129 k-points) on 16 vCPUs (AMD EPYC), summing to 3.3 min.", "r²SCAN+rVV10 single point with band energies (14 atoms, 45 k-points, bands at 2 k-points): 15 s on 4 vCPUs (AMD EPYC).", "BoltzTraP2, band interpolation and Boltzmann transport (14 atoms, 6 bands, 630 irreducible k-points): 11 s on 4 vCPUs (Intel Xeon).", "Together these used 55 vCPU-minutes."]}}